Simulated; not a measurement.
{"formula": "NaSrBO3", "space_group": "P2_1/c", "property": "surface energy and band edges", "of": {"face": "(0 0 1)", "termination": "Na, with O at 1.01 Å beneath it as cut"}, "method": {"name": "r²SCAN on a slab, with HSE06 for the band edges that are marked so", "program": "dft", "known_error": "In our tests on ten faces, ionisation energies were on average 0.4 eV off in HSE06 and 0.8 in r²SCAN, and up to 1.1 and 1.7 too low (MgO), and seven faces' affinities 0.3 and 0.4 eV off on average, and up to 0.9 and 1.2; the surface energy is untested."}, "notes": ["The band edges are the crystal's own, and leave out the face's states in the gap.", "The cut isn't flat, but goes round some atoms.", "The cut breaks 12.2 Na–O (2.28 to 2.57 Å) and 12.2 Sr–O (2.59 to 2.82 Å) bonds per nm², for the two new faces together.", "The slab is bare and stoichiometric. A learned potential (PET-OMat) chose its cut and starting positions, from which r²SCAN relaxed it, with its middle held. A reconstruction may have been missed.", "The remaining notes are on the crystal's structure and ground state.", "The gap in r²SCAN is typically 20 to 30% too narrow, by our tests."], "caution": "Some of these results are doubtful; see the notes after them.", "structure": {"cell": {"a": 5.32, "b": 9.24, "c": 6.033, "beta": 100.67}, "sites": [["Na", "4e", 0.2432, 0.2415, 0.4648], ["Sr", "4e", 0.2537, 0.5858, 0.2832], ["B", "4e", 0.2523, 0.5808, 0.7612], ["O", "4e", 0.0705, 0.645, 0.8647], ["O", "4e", 0.2275, 0.0607, 0.1882], ["O", "4e", 0.4599, 0.6581, 0.7175]], "relaxed_in": "r²SCAN", "starting_structure": "a calculated one from the Materials Project", "slab": {"atoms": 72, "thickness_A": 17.8, "surface_cell": {"a": 5.32, "b": 9.24, "gamma": 90.0}}}, "values": {"surface_energy_J_per_m2": 0.7, "ionisation_energy_eV": 3.87, "electron_affinity_eV": -0.73, "ionisation_energy_hse06_eV": 4.67, "electron_affinity_hse06_eV": -1.02, "filled_surface_states_above_valence_top_eV": 0.14, "tensile_surface_stress_averaged_over_directions_N_per_m": 0.3, "outer_atoms_move_out_from_slab_middle_A": {"Na": -0.12}}, "ground_state": {"method": "r²SCAN", "program": "dft", "energy_above_hull_meV_per_atom": 0, "magnetic_order": "none"}, "notes_on_the_results": {"notes": ["The slab's lowest empty level lies 1.2 eV below the crystal's conduction band. It isn't counted as a state of the face, since it is bound by under 0.7 eV, if at all, and so probably spreads into the vacuum.", "The surface stress isn't converged with thickness: a thinner slab gives 0.0 N/m.", "Another cut of this face gives 0.67 J/m²."]}, "run_times": {"this_property": ["The learned potential PET-OMat, first guess at the structure, which DFT may not use (24 atoms): 8 s on 4 vCPUs (AMD EPYC).", "The learned potential PET-OMat, screening and relaxations of candidate slabs, 3 runs (at most 128 atoms): from 2.3 min (1 face) to 11 min (15 faces) on 16 vCPUs, summing to 16 min.", "r²SCAN relaxation in a fixed cell, 2 runs (cell with vacuum): 4 s (48 atoms, 8 k-points, 6 steps) and 4 s (96 atoms, 4 k-points, 5 steps) on one H100 GPU.", "r²SCAN single point (48 atoms, 12 k-points, cell with vacuum): 14 s on 16 vCPUs (AMD EPYC).", "r²SCAN single point, 4 runs: from 7 s to 18 s (both of those: 24 atoms, 60 k-points) on 4 vCPUs, summing to 48 s.", "r²SCAN single point (96 atoms, 6 k-points, cell with vacuum): 4 s on one H100 GPU.", "r²SCAN relaxation in a fixed cell, 6 runs (cell with vacuum): from 21 s (48 atoms, 6 k-points, 5 steps) to 1.8 min (144 atoms, 4 k-points, 7 steps) on 16 vCPUs, summing to 4.9 min.", "r²SCAN single point, 8 runs (cell with vacuum): from 6 s (48 atoms, 6 k-points) to 51 s (72 atoms, 16 k-points) on 16 vCPUs, summing to 3.7 min.", "r²SCAN single point, 2 runs (48 atoms, cell with vacuum): 32 s (4 k-points) and 38 s (6 k-points) on 4 vCPUs (Intel Xeon).", "r²SCAN single point with band energies, 4 runs (cell with vacuum): from 33 s (72 atoms, 12 k-points, bands at 22 k-points) to 2.9 min (144 atoms, 6 k-points, bands at 14 k-points) on 16 vCPUs, summing to 6.3 min.", "r²SCAN single point with band energies, 2 runs (24 atoms, bands at 1 k-point): 9 s (18 k-points) and 12 s (32 k-points) on 4 vCPUs (Intel Xeon).", "HSE06 single point with band energies (24 atoms, 18 k-points, bands at 2 k-points): 20 s on 16 vCPUs (Intel Xeon).", "HSE06 single point, 4 runs (cell with vacuum): from 24 s (48 atoms, 4 k-points) to 4.5 min (96 atoms, 4 k-points) on 16 vCPUs, summing to 6.8 min.", "Together these used 10 vCPU-hours and 12 s of an H100.", "These runs were for 4 cuts of its faces together."]}}